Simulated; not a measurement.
{"formula": "Fe2IrPd2Pt2", "space_group": "C2/m", "property": "Mössbauer parameters", "of": {"nucleus": "193Ir"}, "method": {"name": "r²SCAN", "program": "dft", "known_error": "These runs use the DFT code's usual PAW data, as the ground state did."}, "notes": ["The hyperfine field rests on the calculated magnetic order, leaves out its orbital and dipolar parts, which can be as large, and isn't given as a value. It has hardly been tested at this nucleus, and may be several times off.", "Spin–orbit coupling is left out, which can move the gradients at and beside Ir and Pt. In our tests it moved some heavy elements' by next to nothing, and Bi's in Bi₂Se₃ by over half.", "The gradients are those of the magnetic state, whose order, uneven filling of the orbitals or slight distortion can give a site a gradient or an asymmetry that the structure's symmetry forbids.", "The remaining notes are on the crystal's structure and ground state.", "r²SCAN puts the magnetic metals Cr, Fe and Co too low in energy beside many of their compounds, so one that has been made can seem unstable, most of all where that element is among its competing phases.", "The magnetic orders were compared without spin–orbit coupling, which is strong on Ir, and can change which is lowest.", "r²SCAN can give a metal moments that are too large, or that the real one lacks, and can choose the wrong order."], "caution": "The crystal's structure or ground state is in some doubt; see the notes after the results.", "structure": {"cell": {"a": 8.523, "b": 3.85, "c": 6.212, "beta": 99.39}, "sites": [["Fe", "4i", 0.2925, 0, 0.8491], ["Ir", "2a", 0, 0, 0], ["Pd", "4i", 0.4203, 0, 0.2678], ["Pt", "4i", 0.1413, 0, 0.4226]], "relaxed_in": "r²SCAN", "starting_structure": "a calculated one from the Alexandria database"}, "values": {"sites": {"Ir": {"isomer_shift_mm_per_s": -0.05, "quadrupole_splitting_mm_per_s": -0.45, "Vzz_1e21_V_per_m2": -2.76, "asymmetry": 0.65, "Vzz_axis": "at 85° to its shortest bond (to Fe)", "contact_hyperfine_field_T": null}}}, "ground_state": {"method": "r²SCAN", "program": "dft", "energy_above_hull_meV_per_atom": 93, "magnetic_order": "ferromagnetic", "kind_of_order_is_decided_in_this_method": false}, "notes_on_the_results": {"notes": ["The parameters are for atoms at rest. Velocities are for the γ ray of 73 keV. The splitting has the sign of eQVzz, for the ground level's tabulated quadrupole moment Q of +751 mb (Stone, IAEA, INDC(NDS)-0833, 2021).", "At Ir the calculation gives a contact hyperfine field of −111.7 T, counted as positive along the crystal's net spin moment.", "By Löwdin's projections in the DFT code, Ir's d orbitals hold 8.12 electrons, and dxy + dx²−y² − (dxz + dyz)/2 − dz² is +0.03, with z along the axis of Vzz. These counts move charge from anions to cations, so they compare only between sites with like neighbours, and to about 0.03 electron. A positive imbalance makes Vzz more positive, but uneven p orbitals, which aren't counted, often outweigh it.", "The isomer shift is against Ir metal, from the density at the nucleus by a straight line that is fitted to the measured shifts of 7 sites. So few sites make the known error itself unsure, and five of them are complex ions, which we calculated in salts of our own choice.", "The remaining notes are on the crystal's structure and ground state.", "The magnetic order is undecided, since the lowest states are too close to rank with confidence."]}, "run_times": {"this_property": ["r²SCAN single point with electric field gradients (7 atoms, 4,032 k-points, spin-polarised): 4.8 min on 16 vCPUs (Intel Xeon).", "r²SCAN single point with electric field gradients on a coarser k-mesh as a check (7 atoms, 1,920 k-points, spin-polarised): 2.6 min on 16 vCPUs (Intel Xeon).", "r²SCAN single point (7 atoms, 960 k-points, spin-polarised): 43 s on 16 vCPUs (AMD EPYC).", "Together these used 2.2 vCPU-hours."]}}